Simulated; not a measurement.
{"formula": "La8PtAu2", "space_group": "C2/m", "property": "optical response and colour of a metal", "method": {"name": "r²SCAN", "program": "dft", "known_error": "In our tests on 21 metals, its reflectance near 633 nm missed the measured one by 4 percentage points in the median, but by 19 to 28 in copper, TiN and AuAl₂, and in an earlier test by 38 in VN."}, "notes": ["The spectrum is that of independent particles, without local fields or spin–orbit coupling. The free electrons' damping isn't calculated, but taken as 0.1 eV. The transitions between bands are smeared by 0.1 eV, and their lifetimes, which would smooth peaks and dips, are left out.", "A reflectance is a flat surface's at normal incidence, and the colour is that of its mirror reflection in daylight. They and ε are means over polarisations. The film is free-standing and has that mean ε, and the sunlight is AM1.5G. The sphere is far smaller than the wavelength, and a value for a range is a mean over photon energy.", "r²SCAN misplaces the f levels of La, so the transitions from or to them are unreliable.", "The lowest plasmon is taken as the first energy at which ε₁ rises through zero with an ε₂ under 2, or under 5 if that zero is sharp. The strongest peak of energy loss can lie far higher. Over 8 eV ε₁ often grazes zero, so the plasmon can be many eV wide, and another zero could have counted. Its energy hasn't been tested against measurement."], "structure": {"cell": {"a": 19.336, "b": 5.26, "c": 7.059, "beta": 108.97}, "sites": [["La", "4i", 0.0899, 0, 0.4623], ["La", "4i", 0.1696, 0, 0.0126], ["La", "4i", 0.2966, 0, 0.6525], ["La", "4i", 0.4777, 0, 0.2022], ["Pt", "2a", 0, 0, 0], ["Au", "4i", 0.3296, 0, 0.2562]], "relaxed_in": "r²SCAN", "starting_structure": "a calculated one from the Alexandria database"}, "values": {"unscreened_plasma_energy_of_free_electrons_eV": 2.34, "least_unscreened_plasma_energy_over_polarisations_eV": 2.06, "polarisation_of_plasmon_and_onset": "in the direction in which the crystal conducts best", "lowest_plasmon_eV": 10.87, "interband_onset_eV": null, "reflectance_percent": {"450 nm": 62, "550 nm": 67, "633 nm": 67, "650 nm": 67}, "permittivity_at_633_nm": {"ε1": -12, "ε2": 23}, "interband_ε2": {"0.5 eV": 93, "0.75 eV": 62, "1 eV": 48, "1.25 eV": 42, "1.5 eV": 34, "2 eV": 22, "3 eV": 7.6, "5 eV": 6.3}, "plasmonic_quality_−ε1/ε2_at_633_nm": 0.53, "colour_CIELAB": {"L*": 85, "a*": -1, "b*": 4, "C*": 4}, "sunlight_absorbed_by_an_opaque_piece_percent": 34, "daylight_through_a_10_nm_film_percent": 23, "width_of_hyperbolic_range_eV": 0.0, "absorption_of_a_small_sphere_in_water_um2_per_um3": {"400 to 700 nm": 20, "700 to 1350 nm": 3.8}, "mean_interband_ε2_from_800_to_2500_nm": 53}, "ground_state": {"method": "r²SCAN", "program": "dft", "energy_above_hull_meV_per_atom": 38, "magnetic_order": "none"}, "notes_on_the_results": {"notes": ["The free electrons' plasma energy is 2.34 eV (2.5 along b, 2.4 at 14° from c and 2.1 at 33° from a). The plasmon is given for light polarised in the direction in which the crystal conducts best. That polarisation's ε₁ first rises through zero at 0.37 eV, but with an ε₂ of 103 that is too damped to count as a plasmon. The lowest zero that is sharp, or has little loss, is the plasmon at 10.87 eV.", "For light polarised in the direction in which the crystal conducts best, the ε₂ of the transitions between bands is already over 1 at 0.3 eV, the lowest energy that is looked at, so no onset is given. A clear window, in which it stays under 1 just above the plasmon, is looked for only where the plasmon lies under 5 eV.", "At 633 nm, depending on the polarisation, the reflectance runs from 66 to 70%, a contrast of 4 points.", "The absorption of a small sphere of it in water has no strong, clear peak between 0.5 and 5 eV, but rises to 79 μm² per μm³ by 5 eV. The sphere's plasmon needs ε₁ near −3.5 and a small ε₂.", "From 0.3 eV, the lowest energy that is looked at, to 0.87 eV, ε₁ is negative for one polarisation and positive for another, and that is the widest of several such stretches. But to count as hyperbolic it has to be larger in size than ε₂ in both, and no such range is 0.05 eV wide. Within that stretch it comes nearest at 0.36 eV, where ε is −24 + 139i along c and 21 + 128i perpendicular to the bc plane."]}, "run_times": {"this_property": ["r²SCAN single point with independent-particle optics (11 atoms, 200 k-points, 100-point k-mesh for the optics, 267 bands, k·p interpolation between the k-points): 91 s on 16 vCPUs (AMD EPYC)."]}}